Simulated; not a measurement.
{"fragment": "Ru(acac)2(CO)2", "formula": "RuC12H14O6", "covered_by": "CO*, 9 in the cell, or 5.7 a nm²", "abbreviations": {"acac": "acetylacetonate, C5H7O2"}, "face": "Ru(0001)", "about": "Part of a network of reactions for the thermal atomic layer deposition of Ru on itself. The slab was cut from the crystal at rev-vdW-DF2's lattice (a = 2.711, c = 4.276 Å), and is 6.4 Å thick, with its lowest 50% of atoms held. In rev-vdW-DF2's tests of this slab with Cl, CO and an adatom, a finer k-mesh than the energies' moved an energy of adsorption by up to 0.01 eV (0.5%), a wider cell (where the site was the same) by 0.01 eV (0.6%), and more held layers by 0.07 eV (3.3%), where the percentages are of those energies' mean size.", "method": "Plane-wave PAW DFT in our DFT code. rev-vdW-DF2 made the structures and vibrations, from starts that learned potentials proposed, and r²SCAN+rVV10, optB88-vdW and RPBE are single points on those structures. optB88-vdW is close kin to rev-vdW-DF2, so their agreement shows little. RPBE has no dispersion, so it binds large fragments too weakly, to the slab and to each other. A star marks what is adsorbed. Energies are electronic, with no zero-point energy unless they say so. PET-MAD ran with D3 dispersion. The slab is Ru100, with its lowest 50 atoms held, in a cell of 1.59 nm² by 30 Å, with a dipole correction. Its k-mesh is 2×2 shifted for structures and 3×3 shifted for energies, which are extrapolated from a Gaussian smearing of 0.2 eV. Each energy had a search for lower electronic states. rev-vdW-DF2's also tested for a magnet, and the other methods have spin only where it found one. In a bond or a structure the slab's atoms are marked (s) and the layer's (l), and z is from the slab's highest atom under the layer alone. Atoms count as bonded within 1.22 times the sum of their covalent radii plus 0.1 Å, and hollows of different stacking aren't told apart. Wavenumbers are with the slab held still, so by the reduced mass the stretch of a bond to one of its atoms is too low, by up to about half where that atom is much the lighter. The layer is held still too, so the stretch of a heavy atom's bond to one of its light atoms can be several times too low. The layer's copies are spectators, and whatever the equation names is added to them. Every structure has that same count, which stay whole on the slab but are arranged anew, and its energy is taken against the layer alone, as its own search arranged it, which needn't be the lowest way. What is added can squeeze the spectators into the rest of a small cell, which can cost more than on a wide face at this coverage. Only a metal atom that is added, bare or in a complex, may bond to spectators, and not if one of its ligands is their like. Any other bond to one counts as another species, and so as another step. Whether such a layer would form, or last at a process's temperature, isn't tested here.", "the_layer_alone_in_rev-vdW-DF2": {"copies_by_their_bonds": {"C to 1 Ru": 8, "C to 3 Ru": 1}}, "known_errors": ["Against 9 binding energies of H, O and small molecules on Ru, Rh and Ir, derived from measurements, the mean absolute error was 0.33 eV (29% of the mean size) in rev-vdW-DF2, 0.49 (43%) in r²SCAN+rVV10, 0.33 (29%) in optB88-vdW and 0.29 (25%) in RPBE. In rev-vdW-DF2, all of them were too strong. RPBE's error is mostly that of NH₃ and two alkanes, which it binds too weakly or not at all. In rev-vdW-DF2, 7 differences between them of over 0.2 eV (0.61 on average) were 25% off, and 100% had the right sign. So rev-vdW-DF2 missed our pass mark (0.2 eV and 25%, with differences under 50% off and 85% right in sign). Trends between faces are barely tested. No measured case had a halogen, a precursor or a large ligand, or was on Mo or a compound.", "In all 26 whole reactions that were checked against tabulated enthalpies (of metal halides, carbonyls and RuO₄), all four methods put the way from the gaseous precursor to the film too far uphill, by a mean 1.6 to 1.9 eV a molecule (47% to 57% of the mean size). Their spread doesn't show this error, and how it's shared among the steps is unknown.", "That check is of clean faces. Among spectators only two values were checked, water's binding among O on Ru and CO's barrier to burning among O on Rh (with 0.44 of a layer, against the measured 0.5), and the mean absolute error was 0.18 eV (20% of the mean size) in rev-vdW-DF2, 0.33 (37%) in r²SCAN+rVV10, 0.18 (21%) in optB88-vdW and 0.27 (30%) in RPBE. These are too few for a pass.", "A lower arrangement may exist. A fragment that is no step's reactant has seldom had such a start.", "Of 161 random states and tops on covered faces, a search twice as long from another seed found one lower by over 0.1 eV for 29 (18%), by 1.12 eV at most, and only a higher one for 25. It found one for 1 of the 2 that had none.", "In 14 random cases with no spin in the narrower cells, VASP's r²SCAN+rVV10 gave the saddles' heights over their two ends within 0.008 eV of this program's on average (1.0% of their mean size), and 0.04 eV at worst."], "search": "The learned potential PET-MAD relaxed 56 starts, and then 32 changes to the lowest. The starts brought the free molecule down onto the layer or into a hole in it, or took its poses from the clean face, so a lower form may lie behind a barrier. Another learned potential relaxed the lowest again. DFT relaxed 5 of the proposed structures.", "reaction": "Ru(acac)2(CO)2(g) → Ru(acac)2(CO)2*", "its_energy_eV": {"covered": {"rev-vdW-DF2": -2.96, "r²SCAN+rVV10": -3.55, "optB88-vdW": -2.66, "RPBE": 2.04, "range": "5.59 eV, 199% of their mean size (0.89 eV without RPBE)", "signs": "differ, but only by RPBE's"}, "clean": {"rev-vdW-DF2": -2.88, "r²SCAN+rVV10": -3.7, "optB88-vdW": -2.76, "RPBE": 0.52}}, "rise_from_the_clean_face_eV": {"rev-vdW-DF2": -0.07, "RPBE": 1.52, "signs": "differ"}, "in_rev-vdW-DF2": {"bonded": "Ru to 1 Ru; H to 1 Ru (×2); O to 1 Ru (×3); C to 1 Ru (×2)", "bonded_on_the_clean_face": "Ru to 1 Ru; O to 1 Ru (×3); C to 1 Ru (×2); H to 1 Ru; C to 2 Ru", "bonds_to_the_slab_Å": {"Ru1–Ru(s)": [2.92], "H5–Ru(s)": [1.99], "O7–Ru(s)": [2.08], "C8–Ru(s)": [2.21], "H12–Ru(s)": [1.93], "O15–Ru(s)": [2.1], "C32–Ru(s)": [1.94], "O33–Ru(s)": [2.28]}, "own_bonds_Å": {"C2–H5": 1.15, "C2–C6": 1.5, "Ru1–O7": 2.14, "C6–O7": 1.35, "C6–C8": 1.43, "C8–C10": 1.44, "C10–C11": 1.49, "C11–H12": 1.16, "Ru1–O15": 2.17, "C10–O15": 1.34, "C16–C20": 1.5, "Ru1–O21": 2.05, "C20–O21": 1.29, "C20–C22": 1.39, "C22–C24": 1.41, "C24–C25": 1.5, "Ru1–O29": 2.04, "C24–O29": 1.28, "Ru1–C30": 1.84, "C30–O31": 1.15, "Ru1–C32": 2.09, "C32–O33": 1.22}, "bader_charge_e": -0.48, "bader_charges_e": {"Ru1": 1.25, "C2": -0.03, "C6": 0.55, "O7": -1.05, "C8": -0.1, "C10": 0.55, "C11": -0.04, "O15": -1.07, "C16": 0.02, "C20": 0.71, "O21": -1.08, "C22": -0.04, "C24": 0.75, "C25": 0.02, "O29": -1.04, "C30": 0.99, "O31": -1.08, "C32": 0.59, "O33": -1.07}, "work_function_eV": {"the_layer_alone": 6.2, "with_it": 4.9}, "wavenumbers_cm-1": "35 44 63 70 73 88 92 98 108 109 119 141 159 174 188 195 212 220 237 246 254 258 264 271 287 309 315 356 366 378 399 416 427 433 444 500 511 524 541 551 560 573 603 624 636 650 679 779 825 874 879 932 939 941 956 985 1001 1005 1011 1015 1022 1117 1182 1198 1237 1251 1261 1310 1320 1343 1351 1378 1383 1386 1410 1420 1428 1436 1443 1460 1494 1513 1535 1545 2010 2229 2388 2937 2946 2951 2953 3006 3021 3042 3055 3057 3059 3061 3119", "to_the_nearest_spectators_Å": ["H9–O(l) 2.25", "H27–O(l) 2.50", "H4–O(l) 2.65"], "structure_Å": "Ru1 0.00 0.00 2.79; C2 4.21 0.51 2.53; H3 3.91 1.22 3.32; H4 5.01 -0.15 2.88; H5 4.67 1.25 1.79; C6 2.99 -0.22 2.07; O7 1.89 0.54 1.95; C8 2.97 -1.65 2.14; H9 3.86 -2.12 2.58; C10 1.79 -2.46 2.04; C11 1.85 -3.88 2.50; H12 1.52 -4.71 1.75; H13 1.06 -4.03 3.27; H14 2.84 -4.17 2.88; O15 0.56 -1.93 1.96; C16 2.21 -1.55 6.19; H17 2.60 -0.60 6.58; H18 3.02 -2.01 5.60; H19 1.96 -2.21 7.03; C20 1.03 -1.28 5.31; O21 1.30 -0.57 4.27; C22 -0.24 -1.77 5.64; H23 -0.32 -2.36 6.55; C24 -1.42 -1.56 4.90; C25 -2.71 -2.16 5.36; H26 -3.55 -1.51 5.08; H27 -2.85 -3.12 4.84; H28 -2.71 -2.35 6.44; O29 -1.52 -0.88 3.82; C30 -0.32 1.62 3.61; O31 -0.53 2.59 4.19; C32 -1.74 0.45 1.73; O33 -2.91 0.57 2.08; Ru(s) -0.79 0.56 0.04; Ru(s) 4.59 0.61 -0.09; Ru(s) 1.87 0.60 -0.13; Ru(s) 3.23 -1.76 -0.06; Ru(s) 1.89 -4.16 -0.06; Ru(s) 0.50 -1.79 -0.13; Ru(s) -3.50 0.55 -0.12; O(l) 5.71 -3.41 2.55; O(l) -1.97 -3.42 2.52; O(l) 7.51 -0.99 2.58"}, "run_times": ["a search for a fragment's layers with the learned potential PET-MAD (162 atoms): 6,387 s on 16 vCPUs (Intel Xeon).", "anneals by molecular dynamics, and relaxations with a learned potential, and not DFT (118 atoms): 121 s on one shared H100.", "relaxations with a learned potential, and not DFT, 2 runs (118 to 151 atoms): 2 to 3 s each on one shared H100.", "rev-vdW-DF2 relaxation of a slab in our DFT code, 9 runs (118 to 151 atoms): 277 to 2,966 s each on 16 vCPUs (AMD EPYC, Intel Xeon).", "rev-vdW-DF2 single point on a slab in our DFT code, with a search for lower electronic states, 2 runs (118 atoms): 59 to 1,641 s each on 16 vCPUs (AMD EPYC, Intel Xeon).", "a search for a fragment's poses with the learned potential PET-MAD (133 atoms): 1,183 s on 16 vCPUs (AMD EPYC).", "a search for a fragment's poses among spectators with the learned potential PET-MAD (151 atoms): 674 s on 16 vCPUs (AMD EPYC).", "a run of our DFT code that needed more memory, 2 runs (118 to 151 atoms): 480 to 494 s each on 16 vCPUs (Intel Xeon).", "rev-vdW-DF2 single point on a slab in our DFT code, with a search for lower electronic states, 2 runs (118 to 151 atoms): 865 to 1,527 s each on 32 vCPUs (Intel Xeon).", "r²SCAN+rVV10 single point on a slab in our DFT code, with a search for lower electronic states, 2 runs (118 to 151 atoms): 826 to 936 s each on 16 vCPUs (Intel Xeon).", "optB88-vdW single point on a slab in our DFT code, with a search for lower electronic states, 2 runs (118 to 151 atoms): 160 to 201 s each on 16 vCPUs (AMD EPYC).", "RPBE single point on a slab in our DFT code, with a search for lower electronic states, 2 runs (118 to 151 atoms): 191 to 321 s each on 16 vCPUs (AMD EPYC, Intel Xeon).", "rev-vdW-DF2 force constants of an adsorbate by finite differences in our DFT code, 6 runs (151 atoms): 1,626 to 4,260 s each on 16 vCPUs (AMD EPYC, Intel Xeon)."]}